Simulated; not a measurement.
{"material": "amorphous In₇₉Sn₁₂Al₉ oxide", "family": "amorphous oxide semiconductors", "design": {"base": "In", "second": "Al", "second_percent": 9, "third": "Sn", "third_percent": 12, "fourth": null, "fourth_percent": 0}, "nominal_atomic_percent": {"Al": 3.52, "In": 30.86, "O": 60.94, "Sn": 4.69}, "method": "One cell of this glass, which learned potentials quenched from the melt and DFT then relaxed. One cell's values scatter about the glass's. Springs kept the hot anions from pairing. So fast a quench leaves more disorder than a real glass has, and the composition may really crystallise or unmix. VASP then calculated the cells in r²SCAN+rVV10 at one k-point, without spin. A cell counts as relaxed if no force is over 0.15 eV/Å. A learned potential proposes how the ions follow a strain or a field, and directions in which it slides are pinned. That can leave one cell's modulus a fifth too high. The moduli are Voigt's averages, an upper bound. Neighbours are counted within 1.32 times the cation's usual distance to its three nearest anions, and their means are over the cations. The mean bond length averages each kind of bond's median. The formation energy is from the elements' crystals and molecules, whose runs had their own cutoff and k-meshes, with no correction. The electrons' responses are plain r²SCAN's. ε∞ is from our DFT code, by perturbation theory on a 3×3×3 mesh, with the cells as VASP had relaxed them. The ions' part of κ is VASP's, with Born charges from a finite field at one k-point. The spectrum is VASP's, of independent electrons on a 3×3×3 mesh, with the empty bands raised by HSE06's shift. Tauc's line is fitted where α is 30,000 to 200,000 per cm, and no gap is given where it ends well below the cells' lowest transitions. The index is at 633 nm, from our DFT code's ε∞, with that spectrum's dispersion.", "check_against_measurements": {"summary": "Against measurements on dense films and bulk glasses of oxides and oxynitrides, this method's mean error, and its root-mean-square error in a change, were: density 1% low and 5% (45 cases); Young's modulus 18% low and 21% (29 cases); index 1% high and 3% (34 cases); dielectric constant κ 3% low and 37% (76 cases); Tauc gap 13% low and 23% (31 cases, and 1 with no value). Over amorphous materials of all sorts, they were 1% high and 2% for 50 bond lengths, and 1% high and 13% for 53 coordination numbers. No formation energy or thermal conductivity was compared. Those cases had ε∞ from VASP's finite field at one k-point, so the index and κ with our DFT code's ε∞ haven't been compared with measurements.", "properties": {"density": {"bar": "met", "least_change_taken_as_resolved": "12%"}, "Young's modulus": {"bar": "missed, with an error in a change of 21% (23% among films), against a bar of 11% and 64% for predicting no change", "least_change_taken_as_resolved": "26%"}, "refractive index": {"bar": "missed, with an error in a change of 4.1% among films, against a bar of 3.5% and 19% for predicting no change", "least_change_taken_as_resolved": "7%"}, "dielectric constant κ": {"bar": "missed, with an error in a change of 37% (45% among films), against a bar of 15% and 90% for predicting no change", "least_change_taken_as_resolved": "57%"}, "mean bond length": {"bar": "missed, with an error in a change of 2.7% among films, against a bar of 2% and 22% for predicting no change", "least_change_taken_as_resolved": "4%"}, "mean coordination number": {"bar": "missed, with an error in a change of 13% (15% among films), against a bar of 10% and 69% for predicting no change", "least_change_taken_as_resolved": "17%"}}}, "atoms_in_the_cell": {"Al": 4, "In": 30, "O": 61, "Sn": 5}, "density_g_per_cm3": 6.704, "youngs_modulus_gpa": 122.834, "mean_coordination": 5.795, "mean_bond_length_angstrom": 2.132, "formation_energy_ev_per_atom": -1.944, "static_dielectric_constant": 16.302, "refractive_index": 2.141, "bulk_modulus_gpa": 119.752, "shear_modulus_gpa": 46.211, "electronic_dielectric_constant": 4.344, "hse06_gap_between_levels_at_gamma_ev": 2.389, "failures": [], "structure_from_the_learned_potential": {"cubic_cell_side_angstrom": 10.839, "positions_angstrom": {"Al": [[1.703, 0.575, 1.635], [5.721, 3.03, 0.938], [0.709, 3.105, 2.399], [7.107, 9.416, 2.943]], "In": [[8.559, 10.287, 5.997], [0.547, 9.03, 4.976], [9.578, 0.887, 2.855], [10.695, 10.771, 9.531], [0.786, 3.029, 7.95], [4.987, 6.959, 1.514], [6.106, 1.816, 4.279], [8.726, 8.197, 8.606], [7.873, 6.702, 0.933], [3.86, 2.802, 6.949], [6.151, 5.213, 6.844], [8.082, 7.228, 5.281], [7.618, 0.174, 0.008], [3.091, 1.741, 10.011], [0.492, 5.677, 10.659], [8.8, 3.548, 4.972], [5.668, 10.684, 7.598], [2.177, 1.566, 4.545], [3.257, 3.966, 1.87], [0.883, 7.083, 7.737], [5.671, 8.117, 9.231], [4.002, 10.105, 4.447], [6.142, 5.034, 3.611], [1.523, 4.811, 5.126], [10.188, 5.679, 2.862], [9.335, 4.943, 8.114], [2.194, 7.462, 2.709], [10.371, 8.97, 1.349], [2.561, 10.154, 7.571], [2.599, 8.43, 10.324]], "O": [[7.959, 3.665, 9.088], [3.952, 9.251, 8.94], [7.993, 6.105, 7.063], [3.68, 8.093, 4.112], [7.512, 9.089, 4.621], [3.148, 0.299, 2.771], [2.077, 8.044, 6.406], [1.04, 4.792, 1.659], [1.121, 9.101, 8.819], [9.97, 2.658, 1.674], [9.325, 5.186, 0.755], [6.636, 7.879, 2.281], [4.798, 1.522, 0.512], [0.818, 6.6, 4.132], [3.405, 5.334, 5.874], [10.136, 6.703, 9.066], [10.007, 10.596, 4.605], [0.773, 1.357, 3.051], [5.272, 3.191, 2.716], [4.289, 1.497, 5.223], [6.569, 3.755, 5.3], [2.716, 3.517, 8.818], [2.0, 2.336, 1.053], [7.368, 7.087, 9.836], [5.984, 9.675, 0.174], [2.048, 10.561, 5.546], [2.23, 3.437, 3.566], [9.756, 8.254, 6.374], [10.624, 3.894, 3.986], [7.024, 9.008, 7.734], [8.109, 1.939, 3.885], [4.418, 4.025, 0.085], [7.327, 2.387, 0.77], [8.323, 10.296, 1.966], [9.325, 7.474, 2.238], [4.441, 6.786, 10.375], [6.421, 5.267, 1.553], [5.162, 3.956, 8.088], [3.664, 8.595, 1.41], [2.7, 10.688, 0.214], [8.359, 5.503, 4.08], [2.125, 6.245, 9.314], [7.056, 0.989, 6.37], [5.896, 6.529, 5.155], [3.932, 0.994, 8.037], [0.166, 0.027, 0.869], [10.636, 3.92, 9.607], [5.719, 10.582, 3.09], [1.09, 7.543, 0.723], [0.991, 9.172, 2.953], [9.43, 3.004, 6.928], [4.798, 6.649, 7.779], [9.188, 9.406, 10.277], [9.408, 0.157, 7.738], [1.886, 2.844, 6.187], [4.551, 9.368, 6.322], [0.382, 5.122, 6.977], [9.22, 1.45, 9.957], [1.345, 1.124, 8.702], [3.657, 5.858, 2.606], [6.71, 0.891, 9.076]], "Sn": [[4.495, 10.509, 1.264], [8.199, 1.791, 8.107], [3.904, 5.174, 9.238], [4.0, 7.285, 5.924], [9.005, 3.261, 0.054]]}}, "structure_relaxed_by_dft": {"cubic_cell_side_angstrom": 10.826, "positions_angstrom": {"Al": [[1.698, 0.585, 1.625], [5.721, 3.03, 0.941], [0.711, 3.107, 2.403], [7.098, 9.402, 2.941]], "In": [[8.548, 10.268, 5.998], [0.553, 9.013, 4.971], [9.569, 0.889, 2.858], [10.683, 10.757, 9.524], [0.78, 3.024, 7.941], [4.983, 6.954, 1.501], [6.094, 1.816, 4.27], [8.723, 8.193, 8.594], [7.867, 6.696, 0.926], [3.856, 2.815, 6.925], [6.146, 5.208, 6.839], [8.07, 7.218, 5.265], [7.606, 0.171, 0.016], [3.098, 1.745, 9.991], [0.494, 5.668, 10.645], [8.783, 3.543, 4.968], [5.658, 10.68, 7.578], [2.167, 1.557, 4.546], [3.254, 3.965, 1.871], [0.872, 7.075, 7.722], [5.663, 8.112, 9.211], [3.998, 10.088, 4.437], [6.121, 5.035, 3.603], [1.52, 4.799, 5.124], [10.166, 5.667, 2.862], [9.317, 4.941, 8.108], [2.188, 7.441, 2.705], [10.351, 8.961, 1.358], [2.55, 10.16, 7.57], [2.586, 8.416, 10.307]], "O": [[7.938, 3.666, 9.08], [3.94, 9.246, 8.927], [7.991, 6.095, 7.039], [3.664, 8.08, 4.105], [7.507, 9.078, 4.616], [3.141, 0.295, 2.761], [2.08, 8.03, 6.399], [1.053, 4.795, 1.664], [1.108, 9.086, 8.807], [9.963, 2.658, 1.673], [9.318, 5.181, 0.756], [6.63, 7.865, 2.281], [4.801, 1.518, 0.508], [0.811, 6.588, 4.133], [3.404, 5.314, 5.882], [10.12, 6.692, 9.064], [9.999, 10.582, 4.606], [0.776, 1.356, 3.045], [5.264, 3.183, 2.714], [4.281, 1.491, 5.216], [6.55, 3.746, 5.295], [2.707, 3.524, 8.803], [2.002, 2.341, 1.044], [7.358, 7.076, 9.813], [5.97, 9.655, 0.165], [2.045, 10.543, 5.543], [2.234, 3.429, 3.567], [9.75, 8.241, 6.376], [10.611, 3.879, 3.982], [7.023, 9.002, 7.708], [8.095, 1.938, 3.873], [4.417, 4.018, 0.083], [7.325, 2.375, 0.774], [8.316, 10.277, 1.967], [9.306, 7.465, 2.252], [4.436, 6.775, 10.356], [6.418, 5.253, 1.543], [5.16, 3.95, 8.085], [3.652, 8.579, 1.405], [2.693, 10.678, 0.204], [8.338, 5.489, 4.066], [2.122, 6.242, 9.298], [7.046, 0.996, 6.357], [5.889, 6.526, 5.144], [3.935, 1.012, 8.025], [0.164, 0.03, 0.867], [10.624, 3.913, 9.599], [5.714, 10.568, 3.081], [1.077, 7.53, 0.726], [0.989, 9.157, 2.948], [9.42, 2.998, 6.921], [4.791, 6.647, 7.767], [9.17, 9.392, 10.273], [9.405, 0.155, 7.731], [1.874, 2.838, 6.179], [4.556, 9.354, 6.308], [0.376, 5.117, 6.966], [9.218, 1.454, 9.942], [1.349, 1.119, 8.687], [3.676, 5.844, 2.624], [6.709, 0.873, 9.065]], "Sn": [[4.486, 10.493, 1.257], [8.192, 1.786, 8.099], [3.898, 5.168, 9.224], [3.996, 7.277, 5.916], [8.997, 3.259, 0.055]]}}, "run_times": ["r²SCAN response to a field in our DFT code, 4 runs (97 to 100 atoms): 27 to 35 s each on one H100."]}